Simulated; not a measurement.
{"formula": "Ni6GaAl", "space_group": "P4/mmm", "property": "optical response and colour of a metal", "method": {"name": "r²SCAN", "program": "dft", "known_error": "In our tests on 21 metals, its reflectance near 633 nm missed the measured one by 4 percentage points in the median, but by 19 to 28 in copper, TiN and AuAl₂, and in an earlier test by 38 in VN."}, "notes": ["The spectrum is that of independent particles, without local fields or spin–orbit coupling. The free electrons' damping isn't calculated, but taken as 0.1 eV. The transitions between bands are smeared by 0.1 eV, and their lifetimes, which would smooth peaks and dips, are left out.", "A reflectance is a flat surface's at normal incidence, and the colour is that of its mirror reflection in daylight. They and ε are means over polarisations. The film is free-standing and has that mean ε, and the sunlight is AM1.5G. The sphere is far smaller than the wavelength, and a value for a range is a mean over photon energy.", "These are the figures of the magnetic order that is given, and can change much with that order. The plasma energy and colour can be far off if the moments are false.", "The lowest plasmon is taken as the first energy at which ε₁ rises through zero with an ε₂ under 2, or under 5 if that zero is sharp. The strongest peak of energy loss can lie far higher. Over 8 eV ε₁ often grazes zero, so the plasmon can be many eV wide, and another zero could have counted. Its energy hasn't been tested against measurement.", "The remaining notes are on the crystal's structure and ground state.", "r²SCAN can give a metal moments that are too large, or that the real one lacks, and can choose the wrong order."], "values": {"unscreened_plasma_energy_of_free_electrons_eV": 4.12, "least_unscreened_plasma_energy_over_polarisations_eV": 3.97, "polarisation_of_plasmon_and_onset": "none, as they are those of the mean ε", "lowest_plasmon_eV": 18.73, "interband_onset_eV": null, "reflectance_percent": {"450 nm": 61, "550 nm": 67, "633 nm": 68, "650 nm": 69}, "permittivity_at_633_nm": {"ε1": -13, "ε2": 25}, "interband_ε2": {"0.5 eV": 32, "0.75 eV": 52, "1 eV": 62, "1.25 eV": 52, "1.5 eV": 43, "2 eV": 24, "3 eV": 9.4, "5 eV": 7.5}, "plasmonic_quality_−ε1/ε2_at_633_nm": 0.52, "colour_CIELAB": {"L*": 86, "a*": -2, "b*": 4, "C*": 5}, "sunlight_absorbed_by_an_opaque_piece_percent": 33, "daylight_through_a_10_nm_film_percent": 19, "width_of_hyperbolic_range_eV": 0.0, "absorption_of_a_small_sphere_in_water_um2_per_um3": {"400 to 700 nm": 17, "700 to 1350 nm": 3.0}, "mean_interband_ε2_from_800_to_2500_nm": 50}, "structure": {"cell": {"a": 3.532, "c": 7.068}, "sites": [["Ni", "1a", 0, 0, 0], ["Ni", "1b", 0, 0, 0.5], ["Ni", "4i", 0, 0.5, 0.2508], ["Ga", "1c", 0.5, 0.5, 0], ["Al", "1d", 0.5, 0.5, 0.5]], "relaxed_in": "r²SCAN", "starting_structure": "a calculated one from the Materials Project"}, "ground_state": {"method": "r²SCAN", "program": "dft", "energy_above_hull_meV_per_atom": 0, "magnetic_order": "ferromagnetic"}, "notes_on_the_results": {"notes": ["The free electrons' plasma energy is 4.12 eV (4.2 across c and 4.0 along c). The mean ε₁ first rises through zero at 0.56 eV, but with an ε₂ of 42 that is too damped to count as a plasmon. The lowest zero that is sharp, or has little loss, is the plasmon at 18.73 eV.", "Up to 8 eV, the mean ε₂ of the transitions between bands has local peaks of 64 at 1.0 eV and 9.1 at 4.4 eV. It is already over 1 at 0.3 eV, the lowest energy that is looked at, so no onset is given. A clear window, in which it stays under 1 just above the plasmon, is looked for only where the plasmon lies under 5 eV.", "Between 0.5 and 5 eV, a small sphere of it in water absorbs with its most prominent peak at 3.73 eV, where its cross-section for each volume is 58 μm² per μm³ and ε is −1.5 + 6.2i. The sphere's plasmon needs ε₁ near −3.5 and a small ε₂.", "From 4.65 eV to 4.71 eV, ε₁ is negative for one polarisation and positive for another, and that is the widest of several such stretches. But to count as hyperbolic it has to be larger in size than ε₂ in both, and no such range is 0.05 eV wide. Within that stretch it comes nearest at 4.68 eV, where ε is 0.03 + 8.3i across c and −0.24 + 8.4i along c."]}, "run_times": {"this_property": ["r²SCAN single point with independent-particle optics (8 atoms, 968 k-points, 484-point k-mesh for the optics, 125 bands, k·p interpolation between the k-points, spin-polarised): 2.5 min on 4 vCPUs (AMD EPYC)."]}}